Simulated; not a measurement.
{"formula": "Fe3Pt5", "space_group": "Cmmm", "property": "Bader charges", "method": {"name": "r²SCAN, with Bader's analysis of the density", "program": "our DFT code", "known_error": "In our tests on over 100 crystals, our DFT code's and VASP's mean charges of an element differed by 0.01 e in the median, and by about 0.3 e at most, in perchlorates, where our DFT code's match a calculation with all the electrons."}, "notes": ["Sites are numbered by element in the order of the structure's list, and are given only where an element's atoms differ by 0.05 e or more.", "A Bader charge is not an oxidation state: in a salt it's usually smaller, and in an alloy it also counts how the atoms share the space.", "Our own script averages the atoms' charges, and gives any maximum of the density on a bond between two like atoms of a non-metal or metalloid to those atoms.", "Electrons between the atoms, as in an electride, count as an atom's unless the density has a maximum there.", "The values leave out spin–orbit coupling.", "The remaining notes are on the crystal's structure and ground state.", "r²SCAN puts the magnetic metals Cr, Fe and Co too low in energy beside many of their compounds, so one that has been made can seem unstable, most of all where that element is among its competing phases.", "r²SCAN can give a metal moments that are too large, or that the real one lacks, and can choose the wrong order."], "structure": {"cell": {"a": 7.648, "b": 7.756, "c": 3.862}, "sites": [["Fe", "2a", 0, 0, 0], ["Fe", "4j", 0, 0.2541, 0.5], ["Pt", "2b", 0.5, 0, 0], ["Pt", "4e", 0.25, 0.25, 0], ["Pt", "4h", 0.235, 0, 0.5]], "relaxed_in": "r²SCAN", "starting_structure": "a calculated one from the Alexandria database"}, "values": {"mean_charges_e": {"Fe": 0.88, "Pt": -0.53}, "charges_of_unlike_sites_e": {"Fe1": 0.77, "Fe2": 0.93, "Pt1": -0.39, "Pt2": -0.55, "Pt3": -0.58}, "mean_basin_volumes_Å3": {"Fe": 9.9, "Pt": 17.0}}, "ground_state": {"method": "r²SCAN", "program": "our DFT code", "energy_above_hull_meV_per_atom": 1, "magnetic_order": "antiferromagnetic"}, "run_times": {"this_property": ["Our DFT code, r²SCAN single point with Bader charges (16 atoms, 448 k-points, spin-polarised): 60 s on 16 vCPUs (AMD EPYC)."]}}